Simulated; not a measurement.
{"property": "hyperfine couplings of a paramagnetic defect, as ESR and ENDOR would see them", "host": "Hf₀.₅Zr₀.₅O₂ in hafnia's polar orthorhombic form, with Hf and Zr in alternate (001) planes", "formula": "HfZrO4", "defect": "Mg on a site of Hf next to Si on a site of Hf", "symbol": "Mg_Hf–Si_Hf", "charge": -1, "spin_S": "1/2", "method": "Every coupling is calculated by DFT, and not measured, in the plane-wave PAW program VASP 6.6.1 (a patched build), with the tensors as in Szász, Hornos, Marsman and Gali (Phys. Rev. B 88, 075202). Each is under its method's name: the screened hybrid HSE06; DD-PBE0, an unscreened hybrid with a share of 1/ε∞ = 0.205 of exact exchange (with ε∞ from r²SCAN in our DFT code); the meta-GGA r²SCAN; or the GGA PBEsol. With less exact exchange a trapped carrier tends to spread further. The cell has 144 sites, on r²SCAN's lattice from our DFT code, with the Γ point alone, a cutoff of 405 eV and the PAW files Hf_sv, Mg_pv, O, Si_GW and Zr_sv_GW. The starting structure and the spin came from an earlier search over sites, shapes and spins, in r²SCAN and HSE06 in our DFT code. HSE06 relaxed it at that spin, aiming at forces under 0.05 eV/Å. Each method was then made self-consistent at that one structure and spin, from HSE06's orbitals. The contact term includes VASP's perturbative term for the core's polarisation at O, which VASP finds with a GGA's potential in every method. It leaves out the frozen core's polarisation at Hf, Mg, Si and Zr. No quadrupole coupling is given for Hf, as the field gradient there depends too much on the PAW file or on spin–orbit coupling. The calculation is scalar-relativistic, with no spin–orbit coupling, and so has no g shift and no orbital term. It has no vibrations either. Nuclear spins, moments and abundances are from EasySpin's table, after Stone (IAEA INDC(NDS)-0658 and 0650).", "lab_check": "For nuclei other than transition-metal guests' own, the method passed its check against 73 measured couplings of 45 centres: HSE06's median error in a coupling's size was 7%, with 65 within 30%. DD-PBE0's was 7%, r²SCAN's 10% and PBEsol's 19%. HSE06's median error in 16 measured quadrupole couplings' sizes was 8%, and 58 of 71 centres had the point group of their source's model. Signs weren't checked, and many of the measured values were read from abstracts or from others' tables. Another 8 measured centres have no finished calculation.", "known_error": "In tests in HSE06 on a few centres, the largest coupling of the atom with the most spin changed by up to 7% in a cell twice as large (5 centres, in SiC, AlN, Si₃N₄ and HfO₂), by up to 3% with a higher cutoff and finer grids (9 centres), and by under 1% when relaxed further (10). In the first two of those tests, weaker couplings changed by up to 11% and 6%. All of those were at the Γ point. For five more centres in smaller cells of InGaZnO₄, In₂O₃ and ZnO, three of them at a mean-value point, the higher cutoff and finer grids changed none by over 4%. In narrower gaps the spin reaches further, and the errors are larger: for Se⁺ in Si, in PBEsol, 512 sites on a mesh changed the nearest Si's coupling by about 20%, and a weaker one by over a factor of two. Each PAW file was tested on a few small radicals or free ions, against all-electron X2C in PySCF in the same functional, with the coupling's operator by our own code. Each isotope below has VASP's error in a for the worst test with s-like spin, and for the worst with pure p or d spin, whose a comes from polarisation alone, where there was such a test. Those errors are percentages of the all-electron HSE06 value, and a positive one lies on the side away from zero. With p or d spin, much of r²SCAN's and PBEsol's difference from HSE06 in a is this error in the core's treatment, so b and the atoms' spins compare the functionals more fairly. The field gradients weren't tested in that way. Quadrupole couplings of B, Zn, Ga, Ge and In may be somewhat off. Searching 61 defects again, with three times the random moves, found a lower state at 7 of their 183 stable charges (4%).", "definitions": "Couplings are for H = S·A·I, with the state's whole spin S, and include the sign of the isotope's magnetic moment. The isotropic part a is the contact term. The axial part b is half of the dipolar principal value of largest size, so an axial tensor has a + 2b along its axis and a − b across it. At g = 2, 28.0 MHz splits a line by 1 mT. Vzz is the electric field gradient's principal value of largest size, and η is |Vxx − Vyy|/|Vzz|. In the methods other than HSE06, b and Vzz are from the principal values whose axes lie nearest to HSE06's. An atom's spin is the net spin, in electrons, of all the space that is nearer to it than to any other atom, so a vacancy's is shared among its neighbours. The parts by angular momentum are those within its PAW sphere, which misses much of a diffuse orbital and can take in some of a neighbour's. Places are in Å from the defect's middle. They and the axes are in the Cartesian frame of the primitive cell below. A small v is a vacancy.", "notes": ["In the search this charge was never the lowest, at any Fermi level in the gap, so it would be seen only out of equilibrium, as after light or irradiation.", "A small a of Zr is rough, and wasn't used in finding the point group. The couplings were calculated with VASP's fine grid doubled. "], "structure_in_HSE06": {"in_words": "One Mg lies on a 7-fold site of Hf, with 6 O at 2.02 to 2.42 Å. One Si lies between the sites, with 4 O at 1.60 to 1.69 Å and 1 Zr at 2.94 Å. A 7-fold site of Hf is empty, 3.96 Å from the Mg and 1.28 Å from the Si. Those two atoms are 3.02 Å apart.", "atoms_as_element_x_y_z_spin": ["Mg -1.63 -1.62 -0.24 0.00", "Si 0.42 0.47 0.49 0.00", "O 0.55 -0.18 -0.96 0.04", "O 1.67 0.09 1.49 0.00", "O -0.14 1.98 0.89 0.00", "O -0.74 -0.41 1.34 0.00", "O -2.86 -2.57 1.06 0.00", "O -2.34 0.14 -0.98 0.00", "O -0.36 -2.81 -1.46 0.00", "O -3.12 -2.65 -1.53 0.00", "O 2.44 2.64 -1.63 0.00", "O 2.52 2.60 1.12 0.00", "O -0.16 -2.96 1.13 0.00", "O 3.25 0.09 -1.04 0.75", "O -0.57 2.36 -1.65 0.00", "Zr 0.88 -1.71 2.40 0.00", "O 5.51 -0.52 -0.96 0.21"]}, "spin_on_all_atoms_by_element": {"HSE06": {"Hf": -0.02, "Mg": 0.0, "O": 1.03, "Si": 0.0, "Zr": -0.01}, "DD-PBE0": {"Hf": -0.02, "Mg": 0.0, "O": 1.03, "Si": 0.0, "Zr": -0.01}, "r²SCAN": {"Hf": -0.02, "Mg": 0.0, "O": 1.03, "Si": 0.0, "Zr": -0.01}, "PBEsol": {"Hf": -0.01, "Mg": 0.0, "O": 1.02, "Si": 0.0, "Zr": -0.01}}, "isotopes": {"²⁹Si": {"I": "1/2", "γ/2π_MHz/T": -8.465, "natural_abundance_percent": 4.6832, "tests_on_radicals": {"with s-like spin": {"all_electron_a_in_HSE06_MHz": -416, "VASP's_error_percent": {"HSE06": 1, "r²SCAN": -5, "PBEsol": 2}}, "with pure p spin": {"all_electron_a_in_HSE06_MHz": -145, "VASP's_error_percent": {"HSE06": 3, "r²SCAN": -15, "PBEsol": 8}}, "VASP's_error_in_b_in_HSE06_percent": -1}}, "²⁵Mg": {"I": "5/2", "γ/2π_MHz/T": -2.608, "Q_barn": 0.199, "natural_abundance_percent": 10.0, "tests_on_radicals": {"with s-like spin": {"all_electron_a_in_HSE06_MHz": -177, "VASP's_error_percent": {"HSE06": 0, "r²SCAN": -6, "PBEsol": 0}}, "VASP's_error_in_b_in_HSE06_percent": 1}}, "¹⁷O": {"I": "5/2", "γ/2π_MHz/T": -5.774, "Q_barn": -0.0256, "natural_abundance_percent": 0.038, "tests_on_radicals": {"with s-like spin": {"all_electron_a_in_HSE06_MHz": -275, "VASP's_error_percent": {"HSE06": 3, "r²SCAN": 15, "PBEsol": 6}}, "with pure p spin": {"all_electron_a_in_HSE06_MHz": -58.8, "VASP's_error_percent": {"HSE06": 5, "r²SCAN": 69, "PBEsol": 19}}, "VASP's_error_in_b_in_HSE06_percent": 2}}, "¹⁷⁷Hf": {"I": "7/2", "γ/2π_MHz/T": 1.728, "Q_barn": 3.37, "natural_abundance_percent": 18.6, "tests_on_radicals": {"with pure d spin": "none", "with s-like spin": {"all_electron_a_in_HSE06_MHz": 511, "VASP's_error_percent": {"HSE06": 10, "r²SCAN": 10, "PBEsol": 12}}, "VASP's_error_in_b_in_HSE06_percent": -7}}, "⁹¹Zr": {"I": "5/2", "γ/2π_MHz/T": -3.975, "Q_barn": -0.176, "natural_abundance_percent": 11.22, "tests_on_radicals": {"with pure d spin": {"all_electron_a_in_HSE06_MHz": 241, "VASP's_error_percent": {"HSE06": 16, "r²SCAN": 58}}, "with s-like spin": {"all_electron_a_in_HSE06_MHz": -255, "VASP's_error_percent": {"HSE06": -12, "r²SCAN": -9, "PBEsol": -10}}, "VASP's_error_in_b_in_HSE06_percent": 0}}}, "about_the_shells": "No symmetry was imposed on the runs. The approximate point group has those of the crystal's operations that keep the nearby atoms within 0.07 Å (0.2 Å in a flexible network, if its bonds match), and the main spins and their couplings within 15%, in HSE06 or on a mesh if one was run. Spins and tensors are averaged over it, since the supercell and its k-point often have less symmetry than the defect. Where they split like nuclei by more than that, the group found is too low. A shell is the nuclei of one element that lie about as far from the defect's middle and whose principal values match within about 5% of the largest, by symmetry or by chance. Its values are their mean, and its place, neighbours and axis are those of one of them. Only the defect's own atoms, those with the most spin and the most strongly coupled are given, and none that lies nearly as close to the defect's image in the next cell. The values are for one frozen structure, whose spin can be gathered on fewer atoms than ESR finds. A real centre that hops or tunnels between like distortions shows their average, and one on another of the host's sites may differ.", "approximate_point_group": "C1", "shells": [{"nucleus": "²⁹Si", "count": 1, "role": "the defect's own", "place_Å": "0.42 0.47 0.49", "from_the_nearest_atom_with_the_most_spin_Å": 3.24, "neighbours": "4 O at 1.60 to 1.69 Å and 1 Zr at 2.94 Å", "spin_on_each_atom": {"HSE06": -0.001, "DD-PBE0": -0.001, "r²SCAN": -0.001, "PBEsol": 0.0}, "isotropic_a_MHz": {"HSE06": 1.93, "DD-PBE0": 1.96, "r²SCAN": 2.57, "PBEsol": 2.69}, "axial_b_MHz": {"HSE06": -0.39, "DD-PBE0": -0.39, "r²SCAN": -0.39, "PBEsol": -0.36}, "principal_values_in_HSE06_MHz": [2.47, 2.17, 1.15], "axis_of_b_in_HSE06": "0.86 -0.21 -0.46"}, {"nucleus": "²⁵Mg", "count": 1, "role": "the defect's own", "place_Å": "-1.63 -1.62 -0.24", "from_the_nearest_atom_with_the_most_spin_Å": 5.24, "neighbours": "6 O at 2.02 to 2.42 Å", "spin_on_each_atom": {"HSE06": 0.0, "DD-PBE0": 0.0, "r²SCAN": 0.0, "PBEsol": 0.0}, "isotropic_a_MHz": {"HSE06": 0.07, "DD-PBE0": 0.07, "r²SCAN": 0.09, "PBEsol": 0.12}, "axial_b_MHz": {"HSE06": -0.04, "DD-PBE0": -0.04, "r²SCAN": -0.04, "PBEsol": -0.04}, "principal_values_in_HSE06_MHz": [0.11, 0.1, -0.01], "quadrupole_coupling_eQVzz/h_MHz": {"HSE06": 5.13, "DD-PBE0": 5.07, "r²SCAN": 5.32, "PBEsol": 4.72}, "η_in_HSE06": 0.77}, {"nucleus": "¹⁷O", "count": 1, "role": "the one with the most spin in HSE06", "place_Å": "3.25 0.09 -1.04", "neighbours": "1 Hf at 2.04 Å, 1 Zr at 2.15 Å and 1 O at 2.34 Å", "spin_on_each_atom": {"HSE06": 0.749, "DD-PBE0": 0.727, "r²SCAN": 0.689, "PBEsol": 0.589}, "spin_in_its_sphere_in_HSE06": {"s": 0.011, "p": 0.621}, "isotropic_a_MHz": {"HSE06": -44.5, "DD-PBE0": -39.7, "r²SCAN": -84.6, "PBEsol": -23.2}, "core's_part_of_a_in_HSE06_MHz": 99.5, "axial_b_MHz": {"HSE06": -116, "DD-PBE0": -113, "r²SCAN": -107, "PBEsol": -89.6}, "principal_values_in_HSE06_MHz": [-276, 72.1, 70.1], "axis_of_b_in_HSE06": "1.00 0.01 -0.03", "quadrupole_coupling_eQVzz/h_MHz": {"HSE06": -12.5, "DD-PBE0": -12.1, "r²SCAN": -11.2, "PBEsol": -9.09}, "η_in_HSE06": 0.29}, {"nucleus": "¹⁷O", "count": 1, "place_Å": "5.51 -0.52 -0.96", "from_the_nearest_atom_with_the_most_spin_Å": 2.34, "neighbours": "2 Hf at 2.08 to 2.15 Å, 1 Zr at 2.20 Å and 1 O at 2.34 Å", "spin_on_each_atom": {"HSE06": 0.211, "DD-PBE0": 0.223, "r²SCAN": 0.235, "PBEsol": 0.264}, "spin_in_its_sphere_in_HSE06": {"s": 0.007, "p": 0.186}, "isotropic_a_MHz": {"HSE06": -41.7, "DD-PBE0": -39.4, "r²SCAN": -50.9, "PBEsol": -28.6}, "core's_part_of_a_in_HSE06_MHz": 30.6, "axial_b_MHz": {"HSE06": -35.7, "DD-PBE0": -37.4, "r²SCAN": -39.0, "PBEsol": -41.5}, "principal_values_in_HSE06_MHz": [-113, -6.42, -5.63], "axis_of_b_in_HSE06": "0.89 -0.41 0.18", "quadrupole_coupling_eQVzz/h_MHz": {"HSE06": -2.1, "DD-PBE0": -2.3, "r²SCAN": -2.46, "PBEsol": -2.94}, "η_in_HSE06": 0.34}, {"nucleus": "¹⁷⁷Hf", "count": 1, "place_Å": "3.86 -1.67 -0.19", "from_the_nearest_atom_with_the_most_spin_Å": 2.04, "neighbours": "7 O at 2.04 to 2.20 Å", "spin_on_each_atom": {"HSE06": -0.017, "DD-PBE0": -0.016, "r²SCAN": -0.017, "PBEsol": -0.012}, "spin_in_its_sphere_in_HSE06": {"s": -0.001, "p": -0.001, "d": -0.017}, "isotropic_a_MHz": {"HSE06": -26.3, "DD-PBE0": -25.2, "r²SCAN": -25.5, "PBEsol": -21.2}, "axial_b_MHz": {"HSE06": 0.55, "DD-PBE0": 0.53, "r²SCAN": 0.55, "PBEsol": 0.32}, "principal_values_in_HSE06_MHz": [-27.2, -26.4, -25.2], "axis_of_b_in_HSE06": "0.22 0.65 0.72"}, {"nucleus": "¹⁷O", "count": 1, "place_Å": "0.55 -0.18 -0.96", "from_the_nearest_atom_with_the_most_spin_Å": 2.72, "neighbours": "1 Si at 1.60 Å and 1 Zr at 2.20 Å", "spin_on_each_atom": {"HSE06": 0.038, "DD-PBE0": 0.04, "r²SCAN": 0.05, "PBEsol": 0.064}, "spin_in_its_sphere_in_HSE06": {"s": 0.001, "p": 0.034}, "isotropic_a_MHz": {"HSE06": -9.23, "DD-PBE0": -8.83, "r²SCAN": -11.9, "PBEsol": -7.36}, "core's_part_of_a_in_HSE06_MHz": 5.66, "axial_b_MHz": {"HSE06": -7.0, "DD-PBE0": -7.39, "r²SCAN": -8.87, "PBEsol": -10.5}, "principal_values_in_HSE06_MHz": [-23.2, -2.32, -2.14], "axis_of_b_in_HSE06": "0.99 0.14 -0.05", "quadrupole_coupling_eQVzz/h_MHz": {"HSE06": -4.32, "DD-PBE0": -4.26, "r²SCAN": -4.0, "PBEsol": -3.78}, "η_in_HSE06": 0.21}, {"nucleus": "⁹¹Zr", "count": 1, "place_Å": "3.53 1.23 -2.84", "from_the_nearest_atom_with_the_most_spin_Å": 2.15, "neighbours": "7 O at 2.10 to 2.22 Å", "spin_on_each_atom": {"HSE06": -0.008, "DD-PBE0": -0.008, "r²SCAN": -0.009, "PBEsol": -0.007}, "spin_in_its_sphere_in_HSE06": {"s": -0.002, "d": -0.007}, "isotropic_a_MHz": {"HSE06": 9.03, "DD-PBE0": 8.38, "r²SCAN": 8.38, "PBEsol": 7.26}, "axial_b_MHz": {"HSE06": -0.53, "DD-PBE0": -0.53, "r²SCAN": -0.51, "PBEsol": -0.43}, "principal_values_in_HSE06_MHz": [10.1, 9.05, 7.97], "quadrupole_coupling_eQVzz/h_MHz": {"HSE06": -18.9, "DD-PBE0": -18.7, "r²SCAN": -17.6, "PBEsol": -17.3}, "η_in_HSE06": 0.92}, {"nucleus": "¹⁷⁷Hf", "count": 1, "place_Å": "6.50 1.17 -0.25", "from_the_nearest_atom_with_the_most_spin_Å": 3.51, "neighbours": "7 O at 2.08 to 2.22 Å", "spin_on_each_atom": {"HSE06": -0.002, "DD-PBE0": -0.001, "r²SCAN": -0.002, "PBEsol": -0.001}, "spin_in_its_sphere_in_HSE06": {"d": -0.001}, "isotropic_a_MHz": {"HSE06": -6.93, "DD-PBE0": -7.06, "r²SCAN": -8.39, "PBEsol": -8.1}, "axial_b_MHz": {"HSE06": 0.19, "DD-PBE0": 0.19, "r²SCAN": 0.18, "PBEsol": 0.17}, "principal_values_in_HSE06_MHz": [-7.27, -6.97, -6.55], "axis_of_b_in_HSE06": "-0.66 0.72 -0.21"}], "agreement_between_methods": {"about": "Each is against HSE06. The overlap is 1 − Σ|s − s′|/Σ(|s| + |s′|) over all atoms, and is 1 where their spins are the same. The counts and the mean are over the shells above that have a principal value of 5 MHz or more in HSE06, and the mean is of the changes' sizes, in the principal value whose axis lies nearest to that of HSE06's largest. DD-PBE0 has nearly HSE06's share of exact exchange in this host, so their agreement is little test.", "DD-PBE0": {"overlap_of_the_atoms'_spins": 0.98, "shells_with_the_same_sign_of_a": "6 of 6", "same_strongest_shell": true, "mean_change_in_the_largest_principal_value_percent": 3}, "r²SCAN": {"overlap_of_the_atoms'_spins": 0.94, "shells_with_the_same_sign_of_a": "6 of 6", "same_strongest_shell": true, "mean_change_in_the_largest_principal_value_percent": 13}, "PBEsol": {"overlap_of_the_atoms'_spins": 0.85, "shells_with_the_same_sign_of_a": "6 of 6", "same_strongest_shell": true, "mean_change_in_the_largest_principal_value_percent": 18}}, "host_crystal": {"space_group": "Pc", "primitive_cell_Å": ["0.0000 5.0511 0.0000", "-0.0077 0.0000 5.0781", "5.2654 0.0000 -0.0080"], "supercell_matrix": [[-2, 1, -1], [1, -2, -1], [-1, -2, 1]], "nearest_image_Å": 12.5}, "run_times": ["a rough start in PBEsol or PBEsol+U, an HSE06 relaxation, and the couplings in HSE06 and then in the three other methods, in VASP (144 atoms): 13,879 s on 16 vCPUs (Intel Xeon)."]}